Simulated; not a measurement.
{"material": "YIr on CdZnTe₂(110)", "family": "metallic compounds on III–V and II–VI semiconductors", "design": {"semiconductor": "CdZnTe2", "face": "(110)", "contact": "YIr"}, "name": "YIr on CdZnTe₂(110)", "semiconductor": "CdZnTe2", "semiconductor_face": "(110)", "contact": "YIr", "contact_structure": "relaxed from COD 1523282", "contact_space_group": "Pm-3m", "spin": "none, so any magnetic order is left out", "terminating_element": null, "segregated_element": null, "method": "Periodic cells of alternating semiconductor and contact, each with two interfaces and its own orientation of the contact, which takes the strain. The learned potential PET-MAD chose each cell's endings and arrangement. Our DFT code then relaxed all but the semiconductor's middle in r²SCAN (PAW, 480 eV). A barrier joins r²SCAN's Fermi level to the bulk's HSE06 band edges through the electrostatic potential in that middle, with spin–orbit coupling in the valence edge. It and the interface energy are means of the cell's two interfaces. The interface energy is against the bulk semiconductor and the strained contact, whose strain energy is the learned potential's, at the chemical potentials given, which are in the middle of any range that is left free, and against the pure element for any added atoms. That with no reservoir has each cell at the potentials that favour it least, of those that the two crystals allow with the difference between the two mixed elements held as given. A relaxation has settled once its forces are under 0.12 eV/Å and the next step promises under 0.03 eV, or once they are under 0.35 eV/Å and two steps have gained under 0.03 eV.", "check_against_measurements": {"summary": "This method failed its comparison with measurements on such contacts. Against 47 published barriers of cleanly laid contacts on III–V crystals, nearly all pure metals and two on an antimony-covered face, it was 0.30 eV off (root mean square), and 0.19 eV too low on average. The difference between two contacts on one crystal was 0.22 eV off, which is worse than the 0.17 eV of predicting none, though the difference between two semiconductors under one metal did beat that. These compounds, the ordered alloys and interface energies are unchecked. So these values are this method's, and aren't known to be a real contact's.", "properties": {}}, "notes": ["every interface is clean and at 0 K; the search lets the outer 3 to 4 Å of each crystal mix, which for a reactive metal can take up most or all of the contact, as that may be only 11 Å thick", "the search is short and can miss the lowest arrangement, and the barriers have no image lowering or band bending", "the k-mesh is shifted to leave out the zone's centre, so states at a band's very edge aren't sampled; a negative barrier means that the Fermi level lies in the band, and its size is rough", "VASP supplied the band edges' small steps from the k-mesh to the true extrema, and the spin–orbit shift", "the two mixed elements' chemical potentials differ as the energies of formation of CdTe and ZnTe do, or as nearly as the contact allows", "CdZnTe₂ is an ordered crystal, which stands for the alloy with equal parts", "a parent compound's calculated gap is 0.2 to 0.4 eV too narrow, so this crystal's is probably narrower than the real alloy's", "the comparison with measurements above has no II–VI crystal; in a separate one, electron barriers on ZnS, ZnTe and CdTe were nearly 0.4 eV too low"], "caution": "Some of these results are doubtful; see the notes after them.", "electron_barrier_eV": 0.28, "hole_barrier_eV": 1.19, "hse06_band_gap_eV": 1.48, "interface_energy_J_per_m2": -0.4, "interface_energy_with_no_reservoir_J_per_m2": 0.65, "values_are": "means over the cells", "cells_without_a_result": 0, "barrier_standard_error_eV": 0.22, "barrier_standard_error_is": "from the difference between a cell's two interfaces", "chemical_potentials_against_the_elements_eV": {"Cd": -0.56, "Zn": -0.56, "Te": -0.56, "Y": -0.88, "Ir": -0.88}, "cells": [{"contact_face": "(100)", "contact_strains_percent": [-1.9, -6.7], "area_angstrom2": 85.5, "formula": "Cd16Ir32Te38Y41Zn16", "electron_barrier_eV": 0.28, "hole_barrier_eV": 1.19, "interface_energy_J_per_m2": -0.4, "rough_electron_barriers_at_the_semiconductors_upper_and_lower_faces_from_the_field_in_its_middle_eV": [0.06, 0.5], "k_mesh": [4, 2, 1], "largest_force_eV_per_angstrom": 0.061, "relaxation_settled": true, "thickest_mixed_layer_angstrom": 3.9, "contact_atoms": 73, "contact_atoms_over_3.6_angstrom_from_the_semiconductors": 51, "structure_from_the_learned_potential": {"lattice_angstrom": [[0.0, 6.376, 0.0], [-13.403, 0.0, 0.0], [6.366, 2.805, 44.346]], "species": ["Ir", "Ir", "Ir", "Ir", "Ir", "Ir", "Ir", "Ir", "Zn", "Y", "Y", "Y", "Y", "Y", "Y", "Y", "Te", "Te", "Te", "Te", "Y", "Te", "Te", "Cd", "Cd", "Cd", "Te", "Zn", "Te", "Zn", "Te", "Zn", "Te", "Te", "Cd", "Te", "Cd", "Te", "Cd", "Zn", "Te", "Zn", "Te", "Zn", "Te", "Te", "Cd", "Te", "Cd", "Te", "Cd", "Zn", "Te", "Zn", "Te", "Zn", "Te", "Te", "Cd", "Te", "Cd", "Te", "Cd", "Zn", "Te", "Zn", "Te", "Zn", "Te", "Te", "Cd", "Te", "Cd", "Te", "Cd", "Zn", "Te", "Zn", "Te", "Zn", "Te", "Y", "Te", "Cd", "Te", "Te", "Te", "Y", "Y", "Y", "Y", "Y", "Y", "Y", "Y", "Ir", "Ir", "Ir", "Ir", "Ir", "Ir", "Ir", "Ir", "Y", "Y", "Y", "Y", "Y", "Y", "Y", "Y", "Ir", "Ir", "Ir", "Ir", "Ir", "Ir", "Ir", "Ir", "Y", "Y", "Y", "Y", "Y", "Y", "Y", "Y", "Ir", "Ir", "Ir", "Ir", "Ir", "Ir", "Ir", "Ir", "Y", "Y", "Y", "Y", "Y", "Y", "Y", "Y"], "cartesian_positions_angstrom": [[-10.123, 5.912, -16.733], [-3.454, 2.722, -16.702], [-10.141, 2.661, -16.716], [-0.076, 2.749, -16.712], [-0.099, 5.86, -16.692], [-6.732, 2.658, -16.622], [-3.434, 5.823, -16.623], [-6.737, 5.885, -16.557], [-1.752, 1.118, -15.543], [-11.726, 4.332, -15.1], [-8.47, 4.249, -14.975], [-5.152, 4.224, -14.928], [-12.024, 1.122, -14.986], [-8.465, 1.106, -14.944], [-1.746, 4.263, -14.958], [-4.827, 1.063, -14.835], [-2.527, 2.104, -12.901], [-10.127, 5.937, -12.779], [-10.641, 2.698, -12.73], [-6.71, 2.531, -12.59], [-7.123, 5.848, -11.761], [-4.464, 5.185, -10.251], [-0.051, 5.082, -10.27], [-2.169, 3.248, -10.224], [-11.309, 3.364, -9.931], [-6.389, 3.265, -9.623], [-8.806, 4.73, -9.59], [-8.996, 0.116, -7.667], [-11.241, 1.468, -7.868], [-4.347, -0.035, -7.814], [-6.635, 1.35, -7.73], [-13.468, -0.1, -7.904], [-2.226, 1.546, -7.934], [-8.936, 4.912, -5.585], [-11.169, 3.188, -5.585], [-4.468, 4.912, -5.585], [-6.702, 3.188, -5.585], [-13.403, 4.912, -5.585], [-2.234, 3.188, -5.585], [-8.936, 0.0, -3.351], [-11.169, 1.464, -3.351], [-4.468, 0.0, -3.351], [-6.702, 1.464, -3.351], [-13.403, 0.0, -3.351], [-2.234, 1.464, -3.351], [-8.936, 4.912, -1.117], [-11.169, 3.188, -1.117], [-4.468, 4.912, -1.117], [-6.702, 3.188, -1.117], [-13.403, 4.912, -1.117], [-2.234, 3.188, -1.117], [-8.936, 0.0, 1.117], [-11.169, 1.464, 1.117], [-4.468, 0.0, 1.117], [-6.702, 1.464, 1.117], [-13.403, 0.0, 1.117], [-2.234, 1.464, 1.117], [-8.936, 4.912, 3.351], [-11.169, 3.188, 3.351], [-4.468, 4.912, 3.351], [-6.702, 3.188, 3.351], [-13.403, 4.912, 3.351], [-2.234, 3.188, 3.351], [-8.936, 0.0, 5.585], [-11.169, 1.464, 5.585], [-4.468, 0.0, 5.585], [-6.702, 1.464, 5.585], [-13.403, 0.0, 5.585], [-2.234, 1.464, 5.585], [-9.013, 4.972, 7.94], [-11.15, 3.095, 7.886], [-4.453, 4.755, 7.701], [-6.837, 3.203, 7.788], [-13.314, 4.967, 7.853], [-2.088, 3.275, 7.677], [-4.383, 6.327, 9.712], [-6.624, 1.292, 9.864], [-13.26, 0.056, 10.051], [-2.214, 1.549, 9.929], [-9.229, 0.074, 10.224], [-11.3, 1.767, 10.359], [-4.469, 2.352, 11.816], [-0.344, 5.408, 12.568], [-0.847, 2.301, 12.532], [-4.278, 5.481, 12.586], [-9.866, 5.486, 12.766], [-7.176, 2.412, 13.098], [-12.131, 0.676, 14.865], [-12.124, 3.906, 14.885], [-2.12, 0.681, 14.914], [-2.141, 3.894, 14.915], [-8.776, 0.728, 15.136], [-5.437, 0.737, 15.14], [-8.78, 3.936, 15.182], [-5.443, 3.93, 15.174], [-0.414, 2.3, 16.57], [-10.533, 2.302, 16.656], [-0.404, 5.485, 16.615], [-3.72, 2.305, 16.732], [-7.111, 5.518, 16.814], [-10.546, 5.504, 16.753], [-3.712, 5.504, 16.773], [-7.101, 2.313, 16.906], [-8.821, 0.721, 18.652], [-5.412, 0.722, 18.668], [-2.054, 0.717, 18.563], [-12.172, 0.717, 18.547], [-8.819, 3.905, 18.661], [-5.413, 3.905, 18.674], [-2.055, 3.891, 18.56], [-12.169, 3.891, 18.55], [-10.512, 2.308, 20.38], [-7.121, 2.312, 20.437], [-3.715, 2.308, 20.395], [-0.405, 2.306, 20.372], [-10.515, 5.497, 20.377], [-7.123, 5.501, 20.41], [-3.712, 5.497, 20.386], [-0.403, 5.493, 20.356], [-8.809, 0.714, 22.209], [-5.42, 0.714, 22.207], [-2.065, 0.71, 22.2], [-12.151, 0.71, 22.197], [-8.809, 3.906, 22.208], [-5.423, 3.906, 22.212], [-2.065, 3.901, 22.197], [-12.148, 3.9, 22.201], [-10.488, 2.307, 24.023], [-7.127, 2.313, 24.001], [-3.726, 2.316, 24.004], [-0.405, 2.31, 24.017], [-10.49, 5.494, 24.022], [-7.127, 5.5, 24.006], [-3.726, 5.488, 24.014], [-0.402, 5.483, 24.03], [-8.802, 0.721, 25.789], [-5.41, 0.723, 25.74], [-2.058, 0.713, 25.82], [-12.167, 0.71, 25.814], [-8.806, 3.908, 25.788], [-5.448, 3.904, 25.78], [-2.057, 3.892, 25.816], [-12.134, 3.881, 25.848]]}, "structure_relaxed_in_r2scan": {"lattice_angstrom": [[0.0, 6.376, 0.0], [-13.403, 0.0, 0.0], [6.122, 2.928, 44.339]], "species": ["Ir", "Ir", "Ir", "Ir", "Ir", "Ir", "Ir", "Ir", "Zn", "Y", "Y", "Y", "Y", "Y", "Y", "Y", "Te", "Te", "Te", "Te", "Y", "Te", "Te", "Cd", "Cd", "Cd", "Te", "Zn", "Te", "Zn", "Te", "Zn", "Te", "Te", "Cd", "Te", "Cd", "Te", "Cd", "Zn", "Te", "Zn", "Te", "Zn", "Te", "Te", "Cd", "Te", "Cd", "Te", "Cd", "Zn", "Te", "Zn", "Te", "Zn", "Te", "Te", "Cd", "Te", "Cd", "Te", "Cd", "Zn", "Te", "Zn", "Te", "Zn", "Te", "Te", "Cd", "Te", "Cd", "Te", "Cd", "Zn", "Te", "Zn", "Te", "Zn", "Te", "Y", "Te", "Cd", "Te", "Te", "Te", "Y", "Y", "Y", "Y", "Y", "Y", "Y", "Y", "Ir", "Ir", "Ir", "Ir", "Ir", "Ir", "Ir", "Ir", "Y", "Y", "Y", "Y", "Y", "Y", "Y", "Y", "Ir", "Ir", "Ir", "Ir", "Ir", "Ir", "Ir", "Ir", "Y", "Y", "Y", "Y", "Y", "Y", "Y", "Y", "Ir", "Ir", "Ir", "Ir", "Ir", "Ir", "Ir", "Ir", "Y", "Y", "Y", "Y", "Y", "Y", "Y", "Y"], "cartesian_positions_angstrom": [[-9.879, 5.785, -16.829], [-3.199, 2.617, -16.695], [-9.891, 2.57, -16.762], [0.122, 2.611, -16.772], [0.141, 5.704, -16.713], [-6.43, 2.569, -16.726], [-3.204, 5.661, -16.612], [-6.456, 5.76, -16.714], [-1.533, 0.956, -15.641], [-11.477, 4.18, -15.121], [-8.183, 4.208, -15.14], [-4.892, 4.098, -14.92], [-11.736, 1.006, -15.087], [-8.18, 1.005, -15.143], [-1.425, 4.043, -14.895], [-4.676, 0.96, -14.96], [-2.945, 2.343, -12.842], [-9.874, 5.893, -13.016], [-12.504, 2.665, -12.721], [-6.952, 2.568, -12.654], [-7.155, 5.895, -11.735], [-4.558, 5.182, -10.176], [-0.188, 5.246, -10.109], [-2.208, 3.322, -10.225], [-11.509, 3.382, -10.146], [-6.539, 3.282, -9.656], [-8.978, 4.696, -9.647], [-9.105, 0.086, -7.724], [-11.288, 1.552, -7.908], [-4.413, 0.01, -7.804], [-6.724, 1.355, -7.739], [-13.515, 0.012, -7.809], [-2.306, 1.602, -7.912], [-8.936, 4.912, -5.585], [-11.169, 3.188, -5.585], [-4.468, 4.912, -5.585], [-6.702, 3.188, -5.585], [-13.403, 4.912, -5.585], [-2.234, 3.188, -5.585], [-8.936, 0.0, -3.351], [-11.169, 1.464, -3.351], [-4.468, 0.0, -3.351], [-6.702, 1.464, -3.351], [-13.403, 0.0, -3.351], [-2.234, 1.464, -3.351], [-8.936, 4.912, -1.117], [-11.169, 3.188, -1.117], [-4.468, 4.912, -1.117], [-6.702, 3.188, -1.117], [-13.403, 4.912, -1.117], [-2.234, 3.188, -1.117], [-8.936, 0.0, 1.117], [-11.169, 1.464, 1.117], [-4.468, 0.0, 1.117], [-6.702, 1.464, 1.117], [-13.403, 0.0, 1.117], [-2.234, 1.464, 1.117], [-8.936, 4.912, 3.351], [-11.169, 3.188, 3.351], [-4.468, 4.912, 3.351], [-6.702, 3.188, 3.351], [-13.403, 4.912, 3.351], [-2.234, 3.188, 3.351], [-8.936, 0.0, 5.585], [-11.169, 1.464, 5.585], [-4.468, 0.0, 5.585], [-6.702, 1.464, 5.585], [-13.403, 0.0, 5.585], [-2.234, 1.464, 5.585], [-9.025, 4.978, 7.942], [-11.171, 3.11, 7.89], [-4.454, 4.744, 7.692], [-6.853, 3.21, 7.807], [-13.35, 4.965, 7.862], [-2.107, 3.228, 7.736], [-4.41, 6.304, 9.736], [-6.648, 1.263, 9.827], [-13.28, 0.025, 10.1], [-2.235, 1.528, 9.99], [-9.22, 0.057, 10.293], [-11.31, 1.742, 10.327], [-4.515, 2.431, 11.815], [-0.378, 5.431, 12.63], [-0.563, 2.287, 12.574], [-4.38, 5.478, 12.55], [-9.853, 5.5, 12.787], [-7.185, 2.434, 13.089], [-12.122, 0.672, 14.931], [-12.126, 3.91, 14.959], [-2.097, 0.697, 14.944], [-2.116, 3.89, 14.971], [-8.763, 0.732, 15.165], [-5.419, 0.752, 15.149], [-8.765, 3.942, 15.21], [-5.433, 3.928, 15.201], [-0.408, 2.302, 16.63], [-10.512, 2.306, 16.699], [-0.387, 5.495, 16.641], [-3.709, 2.309, 16.759], [-7.094, 5.527, 16.818], [-10.527, 5.508, 16.756], [-3.688, 5.513, 16.75], [-7.084, 2.313, 16.888], [-8.801, 0.723, 18.672], [-5.401, 0.725, 18.677], [-2.056, 0.72, 18.591], [-12.157, 0.717, 18.582], [-8.799, 3.911, 18.676], [-5.405, 3.91, 18.686], [-2.058, 3.901, 18.592], [-12.154, 3.901, 18.584], [-10.493, 2.309, 20.366], [-7.108, 2.313, 20.407], [-3.719, 2.313, 20.386], [-0.399, 2.31, 20.351], [-10.492, 5.502, 20.363], [-7.106, 5.506, 20.393], [-3.717, 5.502, 20.381], [-0.397, 5.498, 20.351], [-8.792, 0.715, 22.191], [-5.422, 0.719, 22.188], [-2.064, 0.718, 22.173], [-12.139, 0.714, 22.168], [-8.792, 3.908, 22.182], [-5.426, 3.907, 22.194], [-2.064, 3.904, 22.17], [-12.135, 3.904, 22.171], [-10.466, 2.305, 23.972], [-7.13, 2.31, 23.978], [-3.737, 2.32, 23.964], [-0.383, 2.314, 23.964], [-10.462, 5.495, 23.972], [-7.131, 5.5, 23.977], [-3.738, 5.495, 23.974], [-0.379, 5.491, 23.977], [-8.803, 0.714, 25.759], [-5.422, 0.722, 25.69], [-2.054, 0.726, 25.712], [-12.133, 0.712, 25.737], [-8.809, 3.9, 25.72], [-5.456, 3.904, 25.717], [-2.051, 3.904, 25.714], [-12.104, 3.89, 25.761]]}}], "notes_on_the_results": {"notes": ["in cell 1 the two interfaces together are rich in the semiconductor's anions, as the search could choose among a face's endings and add atoms; a real contact with fewer to draw on could have another barrier", "at electron barriers under 0.16 eV the Fermi level is inside r²SCAN's own conduction band, whose electrons may hold the barrier up", "in its cell the two crystals have mixed, so the interface isn't abrupt: the barrier there is that of the mixed layer found, and not of the contact's own crystal and face, and the interface energy includes the heat of that reaction, as far as this thin cell and short search let it go", "the search could add or remove atoms at the chemical potentials given, as if from a reservoir, and the interface energy includes what that gained; had the two crystals been their only source, with pure elements left over or the alloy's proportions shifted, the same cells would give 0.65 J/m², or less if those elements reacted in turn"]}, "run_times": ["structure search with the learned potential PET-MAD (143 atoms): 980 s on 16 vCPUs (AMD EPYC).", "r²SCAN relaxation in our DFT code (143 atoms): 397 s on 16 vCPUs (AMD EPYC).", "r²SCAN single point in our DFT code (143 atoms): 287 s on 60 vCPUs (AMD EPYC)."]}